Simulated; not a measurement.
{"formula": "MgWO4", "space_group": "P2/c", "property": "the electronic and static permittivities, Born charges and optical vibrations at Γ", "method": {"name": "the dielectric response, starting from the crystal as relaxed in revPBE+D3", "program": "our DFT code", "run_in": "revPBE+D3", "as_run": ["Our DFT code calculated the response to a field and the vibrations at Γ by perturbation theory in revPBE+D3, for the relaxed crystal."], "by_quantity": ["birefringence: revPBE+D3, of the electrons alone, at long wavelengths; in size", "refractive index: revPBE+D3, of the electrons alone, at long wavelengths"], "in_general": "Perturbation theory gives the electronic permittivity and, except in most magnets, the Born charges. Where it can't take the ground state's functional, another stands in. Harmonic vibrations give the ions' part. Against measurements, r²SCAN's electronic permittivity was typically 5% off (HSE06's 2%), at worst 31% high or 66% low, and the top frequency 3%. Across 120 crystals, r²SCAN's static permittivity was typically 4% off below 20, and 21% above. Our DFT code gives the electrons' response and force constants. A repeat uses VASP. Our own scripts take slopes where runs give only forces or Berry phases, impose symmetry and sum rules, find the modes, and apply Gonze and Lee's formulas."}, "notes": ["Our DFT code calculated the response to a field and the vibrations at Γ by perturbation theory in revPBE+D3, for the relaxed crystal."], "structure": {"cell": {"a": 4.698, "b": 5.714, "c": 4.945, "beta": 90.53}, "sites": [["Mg", "2e", 0, 0.1725, 0.25], ["W", "2f", 0.5, 0.6822, 0.25], ["O", "4g", 0.2433, 0.1221, 0.5992], ["O", "4g", 0.2821, 0.3932, 0.0629]], "relaxed_in": "revPBE+D3", "starting_structure": "a measured one from the Crystallography Open Database"}, "values": {"electronic_permittivity": 4.33, "static_permittivity": 13.9, "refractive_index": 2.081, "birefringence": 0.229, "lowest_optical_vibration_at_Γ_in_cm⁻¹": 95, "highest_vibration_at_Γ_without_the_longitudinal_shift_in_cm⁻¹": 899, "highest_vibration_at_Γ_with_the_longitudinal_shift_in_cm⁻¹": 900}, "notes_on_the_results": {"notes": ["Electronic permittivity ε∞, with the ions held: 4.21 along b, and from 3.91 to 4.87 in the plane of a and c, with a mean of 4.33. Well below the gap and above the vibrations, the mean gives a refractive index of 2.081, and the birefringence is 0.229.", "Born charges in e, as means over directions: Mg +2.68 (principal values +2.36, +2.52 and +3.15), W +5.63 (principal values +4.27, +5.44 and +7.18), O1 −1.98 (principal values −3.67, −1.27 and −1.00), O2 −2.17 (principal values −3.67, −1.89 and −0.95).", "Static permittivity, with the ions free and the cell held: 11.4 along b, and from 11.5 to 19.0 in the plane of a and c, with a mean of 13.9. Of the 9.61 that the ions add to the mean, 2.32 comes from the vibration at 236 cm⁻¹ (kinetic energy 76% O and 20% W), 1.12 from that at 295 cm⁻¹ (71% Mg and 21% O) and 1.04 from that at 557 cm⁻¹ (89% O and 11% W). The lowest vibration that adds 0.1 or more is at 185 cm⁻¹ (72% O and 24% Mg), and adds 0.56. The polar vibrations' mean frequency, weighted by what each adds and taken over inverse squares, is 290 cm⁻¹.", "Optical vibrations at Γ, without the longitudinal shift, run from 95 to 899 cm⁻¹, and number 33. The lowest one's kinetic energy is 90% W, and the highest one's 96% O. With the field that a long polar wave brings, the highest frequency in any direction is 900 cm⁻¹."]}, "run_times": {"this_calculation": ["Our DFT code, revPBE+D3 DFPT Γ-point phonons, permittivity and Born charges with their ground state (12 atoms, 72 k-points, 288-point k-mesh for the field's response in a reduced basis): 88 s on 16 vCPUs (Intel Xeon)."]}}